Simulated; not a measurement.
{"material": "amorphous Al₂SiO₅", "defect": "interstitial Na", "method": "These results are calculated by density functional theory, in the hybrid HSE06 unless a key names another functional. The film is modelled by 6 periodic cells, with no surface, which were chosen from 8 for a low energy, a wide gap and few dangling bonds. First the learned potential PET-MAD-S 1.6 quenched them from the melt at about 70 K/ps, with springs to keep hot anions from pairing. r²SCAN then aged each by keeping whichever of over 100 local disturbances lowered it, and r²SCAN+rVV10 relaxed it to zero stress. Plain r²SCAN then relaxed its atoms once more. Each site is a random hollow of a cell. The film only relaxes about the defect, and isn't melted or annealed with it, so an impurity that was there during growth may be bonded otherwise. The search can move the defect by a bond or more, and to another place at each charge. Our plane-wave PAW DFT code relaxed each charge at fixed volume and spin, first in r²SCAN (500 eV) from distorted starts and from the neighbouring charges' structures, and then in HSE06 (450 eV) from the best of those, at the k-point (¼, ¼, ¼), with Γ too for the band edges. Spin–orbit coupling and zero-point motion are left out. Charged cells have Kumagai and Oba's correction, and vertical levels that of Gake et al., both in our own code, with the film's dielectric constants from perturbation theory in r²SCAN, at Γ in one to three of its cells.", "known_error": "In our tests, mostly on vacancies, H and main-group guests in oxides and nitrides, a site's thermodynamic level in HSE06 moved by 0.05 eV in VASP at the same structures (root mean square), by 0.2 in a cell four times as large, and by 0.2 with 60% more starts, which moved a mean of six sites by 0.1. Most hardly moved, and a few by 1 eV or more. Those starts moved HSE06's vertical levels by 0.4 eV, and formation energies in both HSE06 and r²SCAN by 0.2, apart from two sites in Si₃N₄. Where we compared them, HSE06's gaps of such cells lay from about 1.5 eV under measured ones (SiO₂ and AlN) to about 1 over (Nb₂O₅), so whether a level near an edge is in a real film's gap isn't settled.", "check_against_measurements": "In HSE06, eleven vertical levels in amorphous oxides were 0.9 eV from measured absorption, photoemission and detrapping energies (root mean square), which misses our bar of 0.6, though an absorption also has the attraction that these leave out. The error in a change was 1.2 eV, against 2.1 for predicting none. HSE06's thermodynamic levels in two silicate glasses failed against redox potentials in melts: under 80% of pairs were in order, and changes were worse than predicting none. A melt compensates each charge and these cells don't, and the errors follow the defect's charge, by about 1 eV for each unit.", "warnings": ["Some of these results are doubtful; see the notes after them."], "definitions": "A level is the Fermi level at which two relaxed charges are equal in energy, whatever barrier lies between them. A vertical level keeps the atoms of its first charge, and has no attraction between electron and hole. Each method's edges are its own highest filled and lowest empty levels of the same cell with nothing added. They can be tail states, and they and the film's own traps can lie on the miscoordinated atoms that a fast quench leaves. U is the level at which a charge gains an electron less that at which it loses one. It is given only at sites where every carrier is on or beside the defect, and the spin on the Na changes in both steps with no bond between anions made or broken, so its mean needn't be the difference of the mean levels. A carrier counts as spread if under about half of it lies in a sphere of 15 atoms' volume. So small a cell can't hold a shallow, hydrogen-like state. A state with no unpaired electron is spin-restricted. Each method has its own state of each charge, which is the lowest that it found, except that one with a spread carrier has to be 0.7 eV lower to count, and one with a carrier trapped elsewhere 0.5 eV. Charges that weren't tried can be lower, as the film itself can trap further carriers. A bond is any contact within 0.45 Å of the covalent radii's sum that no third atom bridges at over 80°. Formation energies have the Fermi level at the method's own valence edge, and exchange atoms with bcc Na. They leave out what the glass itself gained, where undoing the defect shows a gain. If the Na held all the change, its formal valence would be the charge. An atom's spin or share is that in its Voronoi cell.", "charges_tried": ["+1", "0"], "site": "2 of 6", "place_angstrom": [3.43, 10.98, 6.39], "the_host_cells_atoms_by_number_of_bonds_in_r2scan": {"Al": {"4": 16, "5": 11, "6": 1}, "O": {"2": 30, "3": 38, "4": 2}, "Si": {"4": 13, "5": 1}}, "structure_before_relaxing_made_from_the_r2scan_host": {"lattice_angstrom": [[11.079, -0.088, 0.298], [-0.092, 10.997, 0.283], [0.301, 0.283, 11.0]], "positions_angstrom": {"Al1": [8.32, 9.48, 2.45], "Al2": [10.05, 2.22, 4.57], "Al3": [3.9, 4.94, 5.6], "Al4": [10.62, 6.99, 7.63], "Al5": [1.14, 9.15, 8.44], "Al6": [11.02, 3.93, 8.86], "Al7": [6.73, 7.76, 1.26], "Al8": [3.5, 9.99, 9.4], "Al9": [7.45, 3.25, 11.13], "Al10": [9.58, 10.1, 8.43], "Al11": [2.56, 9.08, 6.22], "Al12": [9.04, 7.84, 9.87], "Al13": [9.25, 2.22, 7.67], "Al14": [9.83, 6.77, 1.88], "Al15": [8.51, 3.86, 2.86], "Al16": [9.54, 1.32, 1.43], "Al17": [9.08, 5.54, 4.96], "Al18": [2.67, 10.23, 3.21], "Al19": [0.98, 4.23, 3.86], "Al20": [1.66, 1.98, 1.41], "Al21": [7.14, 1.62, 5.82], "Al22": [6.53, 9.28, 9.59], "Al23": [8.64, 0.31, 10.36], "Al24": [6.57, 4.61, 5.22], "Al25": [4.54, 7.04, 9.1], "Al26": [0.09, 7.11, 4.33], "Al27": [6.05, 2.32, 2.96], "Al28": [8.04, 5.15, 8.1], "O29": [1.95, 9.27, 10.18], "O30": [0.46, 5.68, 8.0], "O31": [9.19, 2.15, 3.0], "O32": [6.58, 2.79, 4.61], "O33": [3.12, 4.11, 4.31], "O34": [7.68, 5.02, 3.88], "O35": [10.85, 0.31, 4.79], "O36": [7.87, 5.13, 6.3], "O37": [8.77, 2.04, 11.02], "O38": [8.8, 9.84, 4.04], "O39": [9.01, 0.75, 8.56], "O40": [4.33, 9.93, 3.52], "O41": [2.69, 5.3, 6.7], "O42": [7.09, 3.27, 1.89], "O43": [9.29, 3.86, 8.23], "O44": [2.78, 7.23, 0.8], "O45": [4.39, 2.6, 2.6], "O46": [6.68, 2.18, 7.42], "O47": [2.12, 1.47, 8.75], "O48": [9.19, 9.67, 6.52], "O49": [2.08, 0.93, 2.95], "O50": [10.76, 4.17, 10.54], "O51": [5.41, 6.93, 7.6], "O52": [6.47, 0.67, 2.85], "O53": [2.1, 10.29, 4.94], "O54": [2.97, 2.56, 10.99], "O55": [4.42, 0.45, 9.49], "O56": [5.19, 3.97, 6.36], "O57": [4.92, 6.14, 10.51], "O58": [1.19, 8.13, 6.9], "O59": [0.13, 1.49, 0.96], "O60": [1.9, 1.23, 6.1], "O61": [2.02, 9.55, 1.78], "O62": [4.74, 0.02, 0.97], "O63": [0.26, 10.78, 8.01], "O64": [2.81, 6.72, 8.91], "O65": [0.75, 2.51, 4.41], "O66": [9.88, 6.75, 10.98], "O67": [11.14, 8.75, 4.73], "O68": [10.19, 6.49, 6.04], "O69": [4.82, 8.81, 9.49], "O70": [8.16, 4.76, 10.61], "O71": [8.91, 10.67, 1.36], "O72": [9.78, 6.63, 3.64], "O73": [10.52, 8.4, 8.78], "O74": [4.28, 3.05, 8.61], "O75": [5.27, 7.12, 1.75], "O76": [6.09, 2.35, 10.58], "O77": [10.08, 4.07, 4.4], "O78": [3.99, 8.23, 5.79], "O79": [9.46, 4.86, 1.74], "O80": [6.57, 9.38, 2.09], "O81": [3.86, 5.07, 1.9], "O82": [1.8, 3.55, 2.3], "O83": [0.22, 7.73, 1.23], "O84": [6.73, 8.28, 5.76], "O85": [7.4, 9.39, 8.09], "O86": [1.94, 4.03, 8.9], "O87": [8.38, 7.82, 1.85], "O88": [5.28, 6.05, 5.12], "O89": [7.28, 7.98, 10.51], "O90": [6.83, 10.92, 5.97], "O91": [6.76, 10.86, 10.44], "O92": [8.91, 6.65, 8.48], "O93": [9.09, 9.67, 10.1], "O94": [6.51, 4.49, 8.61], "O95": [1.26, 5.91, 4.01], "O96": [2.74, 9.84, 7.84], "O97": [8.93, 1.95, 5.95], "O98": [11.11, 2.34, 7.89], "Si99": [5.34, 7.43, 6.08], "Si100": [1.15, 1.21, 7.51], "Si101": [1.43, 0.9, 4.54], "Si102": [9.64, 5.13, 11.1], "Si103": [5.55, 0.85, 10.54], "Si104": [7.43, 9.55, 6.48], "Si105": [10.03, 9.82, 5.03], "Si106": [1.62, 8.35, 0.8], "Si107": [2.1, 5.53, 8.14], "Si108": [5.66, 3.39, 7.85], "Si109": [2.92, 2.74, 9.41], "Si110": [3.39, 3.83, 2.73], "Si111": [5.46, 10.49, 2.56], "Si112": [4.12, 6.33, 0.95], "Na113": [3.43, 10.98, 6.39]}}, "gap_in_hse06_ev": 5.74, "gap_in_r2scan_ev": 4.62, "levels": [{"charges": "+1/0", "above_valence_edge_in_hse06_ev": 5.45, "below_conduction_edge_in_hse06_ev": 0.29, "above_valence_edge_in_r2scan_ev": 4.51}], "states_in_hse06": [{"charge": "+1", "unpaired_electrons": 0, "lowest_of_the_charges_tried_at_fermi_levels": "below 5.45 eV", "formation_energy_in_r2scan_ev": -3.8, "correction_included_in_hse06_ev": 0.4, "bonds_of_the_added_Na": "O at 2.23, O at 2.24, O at 2.43, O at 2.60 Å", "unpaired_electrons_tried_in_either_method": [0], "starts": {"HSE06": 1, "r²SCAN": 7}, "largest_force_ev_per_angstrom": 0.027, "relaxed_positions_of_atoms_that_moved_over_0.15_angstrom": {"O52": [6.31, 0.62, 2.98], "O78": [4.06, 8.38, 5.81], "Na113": [4.68, 10.7, 5.44]}}, {"charge": "0", "unpaired_electrons": 1, "carriers": "on or beside the defect", "lowest_of_the_charges_tried_at_fermi_levels": "above 5.45 eV", "formation_energy_in_r2scan_ev": 0.71, "bonds_of_the_added_Na": "O at 2.29, O at 2.33, O at 2.51, O at 2.57 Å", "atoms_with_most_spin": [{"atom": "Al21", "spin": 0.32, "from_the_added_atom_angstrom": 2.9, "bonds": "O at 1.77, O at 1.84, O at 1.85, O at 1.91 Å"}, {"atom": "Na113", "spin": 0.23}], "unpaired_electrons_tried_in_either_method": [1], "starts": {"HSE06": 1, "r²SCAN": 13}, "largest_force_ev_per_angstrom": 0.014, "relaxed_positions_of_atoms_that_moved_over_0.15_angstrom": {"Al13": [8.86, 2.22, 7.65], "Al21": [6.93, 1.62, 5.75], "O32": [6.7, 2.95, 4.5], "O34": [7.68, 5.17, 3.84], "O46": [6.89, 2.29, 7.47], "Na113": [4.59, 10.81, 5.59]}}], "notes_on_the_results": {"warnings": ["HSE06 often shares a hole between two O in silica, as at five of our six sites of Al there, where spin resonance finds it on one."]}}